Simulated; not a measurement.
{"formula": "RbCaF3", "space_group": "Pm-3m", "property": "relaxed structure and ground state", "method": {"name": "PBEsol", "program": "dft", "in_general": "The crystal is relaxed with density functional theory in a plane-wave PAW code, using PBEsol, a GGA functional, with spin. DFT starts from a learned potential's guess (PET-MAD or PET-OMat) where that lies near the starting structure, and from the starting structure too where the guess goes far. A few collinear magnetic orders are tried wherever a moment survives, and the relaxation keeps the starting symmetry unless such an order lowers it. All this is at 0 K, for perfectly ordered crystals, without zero-point energy, spin–orbit coupling, a Hubbard U or long-range dispersion forces."}, "values": {"volume_Å3_per_atom": 17.47, "density_g_per_cm3": 3.47, "formation_energy_eV_per_atom": -3.458, "band_gap_eV": 6.51, "least_direct_gap_eV": 6.64, "magnetic_order": "none"}, "structure": {"cell": {"a": 4.437}, "sites": [["Rb", "1a", 0, 0, 0], ["Ca", "1b", 0.5, 0.5, 0.5], ["F", "3c", 0, 0.5, 0.5]], "relaxed_in": "PBEsol", "starting_structure": "a measured one from the Crystallography Open Database", "before_relaxation": {"space_group": "Pm-3m", "cell": {"a": 4.445}, "sites": [["Rb", "1a", 0, 0, 0], ["Ca", "1b", 0.5, 0.5, 0.5], ["F", "3c", 0, 0.5, 0.5]]}}, "measured": ["Measured at an unlisted temperature: a = 4.445 Å (Journal of Physics C 14, 1713, 1981; COD 1530112). The relaxed volume is 0.5% smaller."], "notes_on_the_results": {"notes": ["Relaxed RbCaF₃: space group Pm-3m, 5 atoms in the primitive cell, 17.47 Å³ per atom, 3.47 g/cm³", "Neighbours: Rb has 12 F at 3.14 Å [RbF₁₂ cuboctahedron]. Ca has 6 F at 2.22 Å [CaF₆ octahedron]. F has 2 Ca at 2.22 Å (180° apart) and 4 Rb at 3.14 Å. The shortest Rb–Ca distance is 3.84 Å.", "Formation energy: −3.458 eV per atom, from bcc Rb (space group Im-3m), fcc Ca (space group Fm-3m) and F₂ molecules.", "Magnetism: no moments survive from a start with parallel spins.", "Band gap (PBEsol): 6.51 eV, indirect, from R to Γ. The least direct gap is 6.64 eV, at Γ."]}, "run_times": {"this_calculation": ["PBEsol single point, 2 runs (5 atoms): 3 s (5×5×5 k-mesh, spin-polarised) and 3 s (500 k-points) on 4 vCPUs (Intel Xeon).", "PBEsol relaxation (5 atoms, 5×5×5 k-mesh, 4 steps): 4 s on 4 vCPUs (Intel Xeon).", "PBEsol single point with band energies, 2 runs (5 atoms, 5×5×5 k-mesh): 3 s (bands at 49 k-points) and 3 s (bands at 4 k-points) on 4 vCPUs (Intel Xeon).", "Together these used 64 vCPU-seconds."]}}